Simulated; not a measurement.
{"series": "XPS lines: F on the dangling bonds in a stack of SiO₂ on 4H-SiC(1-100)", "what_changes": "the site. The atom with the hole differs too, as each member says", "about": "These values are gathered from the members' own records, and the series may have further members that aren't given here. A pair of members is compared in the methods that have both. The methods disagree on it if two put it in opposite orders, each by more than any stated margin, and it's otherwise too close to tell if one is within that margin. Signs are counted likewise. A percentage is null where the mean size is within the margin. Agreement between methods doesn't show that they're right.", "quantities": [{"quantity": "the added atom's F 1s binding energy from the valence edge of 4H-SiC, in eV, with the defect in charge 0", "methods_and_checks": ["XPS binding energies by ΔSCF in VASP 6.6.1, with plane waves to 420 eV and PAW potentials, in the screened hybrid HSE06, the meta-GGA r²SCAN and the GGA PBEsol, each self-consistent. A binding energy is the total energy with one core electron taken from one atom, less the ground state's, with the atoms held. The valence electrons relax about the hole. The hole is spherical and has no spin, and the other core electrons are frozen, so there are no multiplets, spin–orbit splittings, satellites or widths. The structures were relaxed beforehand in our DFT code's HSE06. The runs have the one k-point (¼, ¼, ¼). The electron leaves the cell, and the hole's periodic images are removed by this study's own solution of Komsa and Pasquarello's model, with the layers' calculated optical permittivities. That leaves a lone hole at its nearest interface, with the thick layer on each side going on for ever, and with any layer of under 8.5 Å between them as it is. No layer has free carriers. The defect has the lowest form that a search found near its site, from starts that were built by rule or proposed by learned potentials. It's named as it was built, and its bonds show what it became. Only a few of the added and near atoms have a hole. Most near ones were picked for a bond to an added atom or for the largest change of their potential in our DFT code, so they aren't typical. Each charge has the spin that a search for lower electronic states found in our DFT code, and keeps it with the hole. Of the charges that stayed at the defect, those given are up to three that HSE06 has lowest as the Fermi level crosses the gap of 4H-SiC, with the one at its top, and the neutral one of a bare O vacancy. None under −4 was tried, and those over +4 only for some impurities and added protons. The defect's own images are removed by that model too, with static permittivities, and its cell is lined up with the clean stack at the far atoms. Each binding energy is calculated as a difference from the same line in a gas, and put on an absolute scale by the measured F 1s at 694.23 eV in HF (as given in Huang, J. Chem. Theory Comput., 20, 7990, 2024). A shift uses no measured value. The valence edge of 4H-SiC is its bulk's, at the layer's middle in the clean stack, in each functional's own bands, and a crystal's includes spin–orbit coupling. Its distance from this cell's last filled level is our DFT code's, with r²SCAN's for PBEsol. A measurement from the Fermi level is higher by that level's height over the edge. Against measurements, this study's HSE06 values (r²SCAN's at metals) were off on average by 0.32 eV (28.4%) in 55 shifts of atoms at interfaces or defects (with the right sign in 50 of the 51 of 0.3 eV or more), 0.33 eV (12.1%) in 16 shifts between layers (with the right sign in 16 of the 16 of 0.3 eV or more) and 0.42 eV (42% of a typical shift of 1 eV) in 38 lines counted from another element's or from a metal's Fermi level. Our marks are 25% with nine right signs in ten for each of the first two groups, and 0.5 eV for the third. By those, the first misses. Without GeO₂'s values, whose miss led us to change Ge's PAW file, the first group was 0.29 eV (26.6%) off, and the first misses. 49 more measured values have no calculated one. A measured peak's assignment to a bonding is itself often inferred, and some were measured on another shell, as Ga's and Ge's 3d. As a test of the frozen core, HSE06's shifts between gas molecules were set against all-electron ΔSCF in PySCF: F 1s was, on average over 9 shifts, 0.05 eV (3%) off, mostly too large. Each value is one atom's, in one small model, and atoms of one bonding differ by a few tenths of an eV in a glass. The core is frozen but for the hole."], "members": [{"member": "a dangling bond on Si, backed by three C, with F (built at H162), 0.5 Å into the amorphous SiO₂ from interface 1: F266, added, with bonds to one Si", "HSE06": 684.08, "r²SCAN": 684.66, "PBEsol": 684.78}, {"member": "a dangling bond on Si, backed by three C, with F (built at H164), 0.3 Å into the amorphous SiO₂ from interface 2: F266, added, with bonds to one Si", "HSE06": 684.05, "r²SCAN": 684.62, "PBEsol": 684.76}], "agreement": {"margin": 0.1, "all methods": {"on_each_member's_sign": {"agree": 2, "disagree": 0}, "on_each_pair's_order": {"agree": 0, "disagree": 0, "too_close_to_tell": 1}}, "r²SCAN against HSE06": {"on_each_member's_sign": {"agree": 2, "disagree": 0}, "on_each_pair's_order": {"agree": 0, "disagree": 0, "too_close_to_tell": 1}, "mean_difference": 0.575, "mean_absolute_difference_as_percent_of_the_mean_size": 0.1, "mean_absolute_difference_in_changes_between_members_as_percent_of_their_mean_size": null}, "PBEsol against HSE06": {"on_each_member's_sign": {"agree": 2, "disagree": 0}, "on_each_pair's_order": {"agree": 0, "disagree": 0, "too_close_to_tell": 1}, "mean_difference": 0.705, "mean_absolute_difference_as_percent_of_the_mean_size": 0.1, "mean_absolute_difference_in_changes_between_members_as_percent_of_their_mean_size": null}}}, {"quantity": "the change that the defect makes in an atom's O 1s binding energy, in eV, with the defect in charge 0", "methods_and_checks": ["XPS binding energies by ΔSCF in VASP 6.6.1, with plane waves to 420 eV and PAW potentials, in the screened hybrid HSE06, the meta-GGA r²SCAN and the GGA PBEsol, each self-consistent. A binding energy is the total energy with one core electron taken from one atom, less the ground state's, with the atoms held. The valence electrons relax about the hole. The hole is spherical and has no spin, and the other core electrons are frozen, so there are no multiplets, spin–orbit splittings, satellites or widths. The structures were relaxed beforehand in our DFT code's HSE06. The runs have the one k-point (¼, ¼, ¼). The electron leaves the cell, and the hole's periodic images are removed by this study's own solution of Komsa and Pasquarello's model, with the layers' calculated optical permittivities. That leaves a lone hole at its nearest interface, with the thick layer on each side going on for ever, and with any layer of under 8.5 Å between them as it is. No layer has free carriers. The defect has the lowest form that a search found near its site, from starts that were built by rule or proposed by learned potentials. It's named as it was built, and its bonds show what it became. Only a few of the added and near atoms have a hole. Most near ones were picked for a bond to an added atom or for the largest change of their potential in our DFT code, so they aren't typical. Each charge has the spin that a search for lower electronic states found in our DFT code, and keeps it with the hole. Of the charges that stayed at the defect, those given are up to three that HSE06 has lowest as the Fermi level crosses the gap of 4H-SiC, with the one at its top, and the neutral one of a bare O vacancy. None under −4 was tried, and those over +4 only for some impurities and added protons. The defect's own images are removed by that model too, with static permittivities, and its cell is lined up with the clean stack at the far atoms. Each binding energy is calculated as a difference from the same line in a gas, and put on an absolute scale by the measured O 1s at 539.9 eV in H₂O (as given in Huang, J. Chem. Theory Comput., 20, 7990, 2024). A shift uses no measured value. The valence edge of 4H-SiC is its bulk's, at the layer's middle in the clean stack, in each functional's own bands, and a crystal's includes spin–orbit coupling. Its distance from this cell's last filled level is our DFT code's, with r²SCAN's for PBEsol. A measurement from the Fermi level is higher by that level's height over the edge. Against measurements, this study's HSE06 values (r²SCAN's at metals) were off on average by 0.32 eV (28.4%) in 55 shifts of atoms at interfaces or defects (with the right sign in 50 of the 51 of 0.3 eV or more), 0.33 eV (12.1%) in 16 shifts between layers (with the right sign in 16 of the 16 of 0.3 eV or more) and 0.42 eV (42% of a typical shift of 1 eV) in 38 lines counted from another element's or from a metal's Fermi level. Our marks are 25% with nine right signs in ten for each of the first two groups, and 0.5 eV for the third. By those, the first misses. Without GeO₂'s values, whose miss led us to change Ge's PAW file, the first group was 0.29 eV (26.6%) off, and the first misses. 49 more measured values have no calculated one. A measured peak's assignment to a bonding is itself often inferred, and some were measured on another shell, as Ga's and Ge's 3d. Of the shifts in the first two groups, O's 12 were 0.50 eV (32.1%) off. As a test of the frozen core, HSE06's shifts between gas molecules were set against all-electron ΔSCF in PySCF: O 1s was, on average over 15 shifts, 0.02 eV (1%) off. Each value is one atom's, in one small model, and atoms of one bonding differ by a few tenths of an eV in a glass. The core is frozen but for the hole."], "members": [{"member": "a dangling bond on Si, backed by three C, with F (built at H162), 0.5 Å into the amorphous SiO₂ from interface 1: O238, 3.9 Å from the defect's centre, with bonds to two Si", "HSE06": -0.09, "r²SCAN": -0.08, "PBEsol": -0.08}, {"member": "a dangling bond on Si, backed by three C, with F (built at H164), 0.3 Å into the amorphous SiO₂ from interface 2: O241, 3.0 Å from the defect's centre, with bonds to two Si", "HSE06": -0.09, "r²SCAN": -0.07, "PBEsol": -0.08}], "agreement": {"margin": 0.1, "all methods": {"on_each_member's_sign": {"agree": 0, "disagree": 0, "too_close_to_tell": 2}, "on_each_pair's_order": {"agree": 0, "disagree": 0, "too_close_to_tell": 1}}, "r²SCAN against HSE06": {"on_each_member's_sign": {"agree": 0, "disagree": 0, "too_close_to_tell": 2}, "on_each_pair's_order": {"agree": 0, "disagree": 0, "too_close_to_tell": 1}, "mean_difference": 0.015, "mean_absolute_difference_as_percent_of_the_mean_size": null, "mean_absolute_difference_in_changes_between_members_as_percent_of_their_mean_size": null}, "PBEsol against HSE06": {"on_each_member's_sign": {"agree": 0, "disagree": 0, "too_close_to_tell": 2}, "on_each_pair's_order": {"agree": 0, "disagree": 0, "too_close_to_tell": 1}, "mean_difference": 0.01, "mean_absolute_difference_as_percent_of_the_mean_size": null, "mean_absolute_difference_in_changes_between_members_as_percent_of_their_mean_size": null}}}, {"quantity": "the change that the defect makes in an atom's Si 2p binding energy, in eV, with the defect in charge 0", "methods_and_checks": ["XPS binding energies by ΔSCF in VASP 6.6.1, with plane waves to 420 eV and PAW potentials, in the screened hybrid HSE06, the meta-GGA r²SCAN and the GGA PBEsol, each self-consistent. A binding energy is the total energy with one core electron taken from one atom, less the ground state's, with the atoms held. The valence electrons relax about the hole. The hole is spherical and has no spin, and the other core electrons are frozen, so there are no multiplets, spin–orbit splittings, satellites or widths. The structures were relaxed beforehand in our DFT code's HSE06. The runs have the one k-point (¼, ¼, ¼). The electron leaves the cell, and the hole's periodic images are removed by this study's own solution of Komsa and Pasquarello's model, with the layers' calculated optical permittivities. That leaves a lone hole at its nearest interface, with the thick layer on each side going on for ever, and with any layer of under 8.5 Å between them as it is. No layer has free carriers. The defect has the lowest form that a search found near its site, from starts that were built by rule or proposed by learned potentials. It's named as it was built, and its bonds show what it became. Only a few of the added and near atoms have a hole. Most near ones were picked for a bond to an added atom or for the largest change of their potential in our DFT code, so they aren't typical. Each charge has the spin that a search for lower electronic states found in our DFT code, and keeps it with the hole. Of the charges that stayed at the defect, those given are up to three that HSE06 has lowest as the Fermi level crosses the gap of 4H-SiC, with the one at its top, and the neutral one of a bare O vacancy. None under −4 was tried, and those over +4 only for some impurities and added protons. The defect's own images are removed by that model too, with static permittivities, and its cell is lined up with the clean stack at the far atoms. Each binding energy is calculated as a difference from the same line in a gas, and put on an absolute scale by the measured Si 2p at 107.3 eV in SiH₄ (as given in Ozaki, arXiv:1607.05544, 2016). A shift uses no measured value. The valence edge of 4H-SiC is its bulk's, at the layer's middle in the clean stack, in each functional's own bands, and a crystal's includes spin–orbit coupling. Its distance from this cell's last filled level is our DFT code's, with r²SCAN's for PBEsol. A measurement from the Fermi level is higher by that level's height over the edge. Against measurements, this study's HSE06 values (r²SCAN's at metals) were off on average by 0.32 eV (28.4%) in 55 shifts of atoms at interfaces or defects (with the right sign in 50 of the 51 of 0.3 eV or more), 0.33 eV (12.1%) in 16 shifts between layers (with the right sign in 16 of the 16 of 0.3 eV or more) and 0.42 eV (42% of a typical shift of 1 eV) in 38 lines counted from another element's or from a metal's Fermi level. Our marks are 25% with nine right signs in ten for each of the first two groups, and 0.5 eV for the third. By those, the first misses. Without GeO₂'s values, whose miss led us to change Ge's PAW file, the first group was 0.29 eV (26.6%) off, and the first misses. 49 more measured values have no calculated one. A measured peak's assignment to a bonding is itself often inferred, and some were measured on another shell, as Ga's and Ge's 3d. Of the shifts in the first two groups, Si's 36 were 0.20 eV (10.8%) off. As a test of the frozen core, HSE06's shifts between gas molecules were set against all-electron ΔSCF in PySCF: Si 2p was, on average over 5 shifts, 0.26 eV (12%) too large. Each value is one atom's, in one small model, and atoms of one bonding differ by a few tenths of an eV in a glass. The core is frozen but for the hole."], "members": [{"member": "a dangling bond on Si, backed by three C, with F (built at H162), 0.5 Å into the amorphous SiO₂ from interface 1: Si154, bonded to the added F, with bonds to three C and one F", "HSE06": 0.9, "r²SCAN": 0.89, "PBEsol": 0.82}, {"member": "a dangling bond on Si, backed by three C, with F (built at H164), 0.3 Å into the amorphous SiO₂ from interface 2: Si7, bonded to the added F, with bonds to three C and one F", "HSE06": 0.94, "r²SCAN": 0.93, "PBEsol": 0.86}], "agreement": {"margin": 0.1, "all methods": {"on_each_member's_sign": {"agree": 2, "disagree": 0}, "on_each_pair's_order": {"agree": 0, "disagree": 0, "too_close_to_tell": 1}}, "r²SCAN against HSE06": {"on_each_member's_sign": {"agree": 2, "disagree": 0}, "on_each_pair's_order": {"agree": 0, "disagree": 0, "too_close_to_tell": 1}, "mean_difference": -0.01, "mean_absolute_difference_as_percent_of_the_mean_size": 1.1, "mean_absolute_difference_in_changes_between_members_as_percent_of_their_mean_size": null}, "PBEsol against HSE06": {"on_each_member's_sign": {"agree": 2, "disagree": 0}, "on_each_pair's_order": {"agree": 0, "disagree": 0, "too_close_to_tell": 1}, "mean_difference": -0.08, "mean_absolute_difference_as_percent_of_the_mean_size": 8.7, "mean_absolute_difference_in_changes_between_members_as_percent_of_their_mean_size": null}}}]}